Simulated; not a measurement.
{"formula": "C18H20N2NiO4", "space_group": "P-1", "property": "band gap", "method": {"name": "HSE06, without phonons or spin–orbit coupling, but for the values that name the coupling", "program": "dft", "known_error": ""}, "notes": ["If this gap lies between the filled and the empty d levels of Ni, HSE06 may overstate it, since in pyrite it sets such levels over 1 eV farther apart than GW does (Zhang and Jiang, 2021, Front. Chem. 9, 747972).", "Coordinates of k are in the reciprocal axes of the conventional cell."], "values": {"band_gap_eV": 3.25, "gap_type": "indirect", "valence_top_at": "zone-boundary point k = (0, 0.5, 0)", "conduction_bottom_at": "zone-boundary point k = (0, 0, 0.5)", "least_direct_gap_eV": 3.28, "least_direct_gap_at": "zone-boundary point k = (0, 0, 0.5)", "band_gap_with_spin_orbit_eV": 3.25}, "structure": {"cell": {"a": 6.387, "b": 7.599, "c": 8.478, "alpha": 97.71, "beta": 109.39, "gamma": 95.87}, "sites": [["N", "2i", 0.1147, 0.1035, 0.8513], ["H", "2i", 0.0333, 0.6714, 0.5155], ["H", "2i", 0.0987, 0.5997, 0.2524], ["H", "2i", 0.1442, 0.4117, 0.1273], ["H", "2i", 0.1668, 0.9908, 0.3049], ["H", "2i", 0.2331, 0.4309, 0.3503], ["H", "2i", 0.2441, 0.1693, 0.6074], ["H", "2i", 0.2666, 0.6455, 0.0432], ["H", "2i", 0.3815, 0.3825, 0.7332], ["H", "2i", 0.404, 0.8312, 0.5474], ["H", "2i", 0.4657, 0.7983, 0.2676], ["Ni", "1a", 0, 0, 0], ["C", "2i", 0.0999, 0.4544, 0.2388], ["C", "2i", 0.124, 0.6458, 0.7788], ["C", "2i", 0.1657, 0.6991, 0.6391], ["C", "2i", 0.2978, 0.6869, 0.9348], ["C", "2i", 0.3163, 0.1828, 0.8742], ["C", "2i", 0.3711, 0.2368, 0.727], ["C", "2i", 0.3731, 0.7893, 0.6562], ["C", "2i", 0.4519, 0.1672, 0.1856], ["C", "2i", 0.4886, 0.2209, 0.042], ["O", "2i", 0.0347, 0.9156, 0.3132], ["O", "2i", 0.2616, 0.075, 0.1785]], "relaxed_in": "r²SCAN+rVV10", "starting_structure": "a measured one from the Crystallography Open Database"}, "ground_state": {"method": "r²SCAN+rVV10", "program": "dft", "energy_above_hull_meV_per_atom": 210, "band_gap_eV": 1.81, "magnetic_order": "none"}, "notes_on_the_results": {"notes": ["Spin–orbit coupling doesn't change the gap in r²SCAN on this structure, and so is taken not to change HSE06's."]}, "run_times": {"this_property": ["HSE06 single point with band energies (45 atoms, 36 k-points, bands at 7 k-points): 36 s on 32 vCPUs (Intel Xeon).", "r²SCAN single point, 2 runs (45 atoms): 8 s (36 k-points) and 19 s (112 k-points) on 16 vCPUs (Intel Xeon).", "r²SCAN single point with band energies, 2 runs (45 atoms, 36 k-points): 13 s (bands at 47 k-points) and 17 s (bands at 105 k-points) on 16 vCPUs (Intel Xeon).", "r²SCAN+SOC single point with band energies (45 atoms, 36 k-points, with a search for the band edges over many further k-points): 31 s on 16 vCPUs (Intel Xeon).", "Together these used 43 vCPU-minutes.", "Of these, the runs added for a study of the band edges with spin–orbit coupling (methods run: r²SCAN, r²SCAN+SOC) used 23 vCPU-minutes.", "A calculation may also rest on runs that weren't added for it."]}}